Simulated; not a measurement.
{"material": "amorphous Al₀.₈Hf₀.₂O₁.₆ on monolayer WS₂", "family": "amorphous insulators on monolayer channels", "design": {"channel": "WS2", "host": "Al", "guest": "Hf", "share": 0.2, "nitrogen": 0}, "what": "one cell of amorphous Al₀.₈Hf₀.₂O₁.₆", "formula": "Al36Hf9O72", "method": "Quenched from the melt with the learned potential PET-MAD, which also gave the vibrations, and relaxed with its cell in r²SCAN (our DFT code). The gap with vibrations is from one snapshot, so its difference from the gap at rest is noisy. A gap is at Γ. It passes over one filled level for every 20 anions, and up to as many empty ones that are spread over fewer than ten atoms. Our DFT code is version 0.2.0, and VASP is version 6.6.1, in our patched build r10. PET-MAD gives forces in two ways, as the gradient of its energy and by a quicker direct prediction, which needn't agree with it. This cell was quenched with the gradient, and the glasses in the method's own check against measurements with the direct forces. The optical permittivity is from r²SCAN in VASP.", "check_against_measurements": {"summary": "This method failed its check, against 20 barriers for holes by photoemission on MoS₂ and WS₂ of one or more layers. A change of insulator was 1.31 eV off (root mean square), where 0.5 was allowed and predicting no change gives 1.28. The values were 1.0 eV off, and the worst, one each of TiO₂ and ZnO, 2.5 eV. Three changes of channel on silica were 0.95 eV off, against 0.57. Six conduction edges by internal photoemission were from 0.4 eV too low to 1.4 eV too high. These figures are from before hydrogen was tethered to the anions in the melt. The channel's gap, which the barrier for electrons subtracts, is unchecked, as are the density, the permittivity and the bonds.", "properties": {}}, "caveats": ["By our own rule, a cell is partly crystallised if its cations' strongest Bragg peak is over half a perfect crystal's. Glassy ones have 0.15 to 0.4 of it, and some lie between.", "The hybrid's gaps of these glasses can miss those of real films by about 2 eV either way. Silica's is 9.9 eV against a measured 8.9 (Afanas'ev and Stesmans, 2000)."], "quench_ps": 14.1, "partly_crystallised": false, "density_g_cm3": 4.701, "optical_permittivity_zz": 3.098, "gap_ev": {"r2scan": 4.688, "hse06": 5.767, "dielectric_dependent_pbe0": 7.237, "dielectric_dependent_pbe0_with_vibrations": 6.97}, "cations": {"Al": {"anions_around": 4.556, "median_bond_angstrom": 1.814}, "Hf": {"anions_around": 6.222, "median_bond_angstrom": 2.079}}, "largest_force_left_ev_angstrom": 0.052, "structure_from_learned_potential": {"lattice_angstrom": [[11.007, 0.0, 0.0], [0.0, 11.007, 0.0], [0.0, 0.0, 11.007]], "sites_fractional": [["O", 0.7373, 0.2651, 0.1047], ["Al", 0.1372, 0.1356, 0.4836], ["O", 0.6422, 0.8276, 0.433], ["O", 0.0067, 0.2909, 0.1536], ["Al", 0.7395, 0.9686, 0.6882], ["O", 0.9209, 0.4301, 0.4507], ["Hf", 0.8371, 0.7378, 0.044], ["Hf", 0.9856, 0.52, 0.8153], ["Al", 0.7292, 0.157, 0.2293], ["O", 0.5601, 0.1839, 0.2171], ["O", 0.1659, 0.5278, 0.5098], ["Al", 0.0028, 0.4883, 0.1423], ["O", 0.3309, 0.5338, 0.2928], ["Al", 0.8898, 0.2225, 0.0657], ["O", 0.1054, 0.2227, 0.3467], ["O", 0.0352, 0.7229, 0.8111], ["Al", 0.3913, 0.2462, 0.6157], ["Al", 0.1621, 0.2181, 0.1852], ["O", 0.7829, 0.808, 0.6988], ["Hf", 0.4292, 0.9785, 0.8147], ["O", 0.2948, 0.0452, 0.9304], ["O", 0.7293, 0.8256, 0.1664], ["O", 0.179, 0.2605, 0.8762], ["O", 0.5004, 0.8709, 0.2395], ["O", 0.5474, 0.7151, 0.6221], ["Al", 0.0051, 0.5532, 0.5072], ["O", 0.4277, 0.704, 0.1063], ["O", 0.3145, 0.125, 0.189], ["Al", 0.9643, 0.3293, 0.3167], ["O", 0.0907, 0.9836, 0.8247], ["O", 0.3617, 0.9154, 0.6555], ["Al", 0.1414, 0.3021, 0.7234], ["O", 0.443, 0.1511, 0.7441], ["O", 0.9638, 0.8743, 0.0091], ["O", 0.3652, 0.8069, 0.4571], ["O", 0.527, 0.2664, 0.5233], ["O", 0.6711, 0.5293, 0.562], ["Al", 0.7407, 0.5265, 0.2548], ["Al", 0.3899, 0.7585, 0.6117], ["O", 0.0172, 0.8658, 0.6127], ["O", 0.8216, 0.4146, 0.8474], ["Hf", 0.5551, 0.8311, 0.0619], ["Al", 0.7648, 0.4141, 0.4909], ["Al", 0.9872, 0.9919, 0.1218], ["O", 0.7656, 0.6506, 0.3602], ["Al", 0.3459, 0.4533, 0.1471], ["Al", 0.8286, 0.0638, 0.4309], ["Hf", 0.3994, 0.7222, 0.294], ["O", 0.6009, 0.9274, 0.7604], ["O", 0.0366, 0.6843, 0.4165], ["O", 0.2121, 0.7165, 0.2644], ["O", 0.3667, 0.3037, 0.3489], ["Al", 0.7613, 0.8078, 0.3238], ["O", 0.4655, 0.2245, 0.9878], ["O", 0.4517, 0.0396, 0.4045], ["Al", 0.1084, 0.7606, 0.152], ["Al", 0.3343, 0.9806, 0.5022], ["O", 0.9917, 0.3611, 0.711], ["O", 0.7011, 0.0287, 0.3211], ["O", 0.4296, 0.7937, 0.892], ["O", 0.5047, 0.9917, 0.0082], ["Al", 0.2711, 0.5092, 0.6363], ["Al", 0.3314, 0.6919, 0.9746], ["O", 0.3047, 0.5324, 0.0022], ["Al", 0.5714, 0.95, 0.3611], ["Al", 0.423, 0.1654, 0.3041], ["O", 0.1904, 0.7758, 0.0073], ["O", 0.839, 0.2099, 0.3459], ["O", 0.1711, 0.4765, 0.7905], ["O", 0.1001, 0.1584, 0.6538], ["Hf", 0.8526, 0.2493, 0.7677], ["O", 0.9805, 0.0607, 0.4975], ["Hf", 0.0433, 0.8672, 0.4228], ["O", 0.4917, 0.3824, 0.7328], ["Al", 0.5393, 0.5218, 0.6657], ["Al", 0.0829, 0.8414, 0.9003], ["O", 0.6808, 0.7765, 0.9367], ["O", 0.531, 0.6206, 0.3631], ["O", 0.0498, 0.8907, 0.2281], ["O", 0.8678, 0.0548, 0.7292], ["O", 0.4994, 0.4199, 0.1734], ["Al", 0.1775, 0.5756, 0.3512], ["O", 0.6673, 0.2009, 0.7714], ["Al", 0.5732, 0.299, 0.0926], ["Al", 0.6348, 0.6702, 0.4786], ["O", 0.2391, 0.3407, 0.1012], ["Al", 0.5316, 0.2711, 0.8409], ["O", 0.9368, 0.6006, 0.6425], ["Al", 0.1434, 0.109, 0.9188], ["O", 0.4208, 0.5057, 0.5475], ["O", 0.603, 0.3776, 0.9495], ["O", 0.8589, 0.0794, 0.1401], ["O", 0.8691, 0.8999, 0.3919], ["Al", 0.1966, 0.4114, 0.9505], ["O", 0.1867, 0.9776, 0.4387], ["O", 0.2674, 0.3448, 0.6368], ["Al", 0.3898, 0.1001, 0.0493], ["O", 0.3093, 0.6538, 0.6932], ["O", 0.7078, 0.0569, 0.555], ["O", 0.7742, 0.2931, 0.5912], ["O", 0.985, 0.658, 0.1321], ["Hf", 0.6995, 0.5213, 0.9304], ["O", 0.6057, 0.5989, 0.7985], ["O", 0.1043, 0.0924, 0.0765], ["Al", 0.6334, 0.761, 0.7718], ["O", 0.87, 0.4457, 0.2192], ["O", 0.7164, 0.5888, 0.105], ["Al", 0.0147, 0.0215, 0.6721], ["O", 0.8559, 0.6255, 0.905], ["O", 0.2982, 0.138, 0.5356], ["O", 0.0917, 0.4708, 0.2731], ["Al", 0.9352, 0.7534, 0.6895], ["O", 0.9369, 0.196, 0.9182], ["Hf", 0.4829, 0.4298, 0.3883], ["Al", 0.646, 0.2012, 0.6063], ["O", 0.6717, 0.4166, 0.3554], ["O", 0.0482, 0.4716, 0.9876]]}, "structure_after_r2scan": {"lattice_angstrom": [[11.089, 0.059, 0.068], [0.059, 11.024, 0.027], [0.068, 0.027, 10.778]], "sites_fractional": [["O", 0.7391, 0.2631, 0.0999], ["Al", 0.1356, 0.1332, 0.4839], ["O", 0.6433, 0.8276, 0.4368], ["O", 0.0071, 0.2905, 0.1531], ["Al", 0.7395, 0.9667, 0.6887], ["O", 0.9192, 0.4292, 0.451], ["Hf", 0.8392, 0.7437, 0.0378], ["Hf", 0.9839, 0.5176, 0.816], ["Al", 0.7308, 0.1556, 0.2274], ["O", 0.562, 0.184, 0.2205], ["O", 0.1657, 0.5339, 0.5145], ["Al", 0.0035, 0.4944, 0.1435], ["O", 0.3318, 0.5337, 0.2933], ["Al", 0.894, 0.2228, 0.0623], ["O", 0.1036, 0.224, 0.3487], ["O", 0.0319, 0.7197, 0.8114], ["Al", 0.3881, 0.2434, 0.608], ["Al", 0.1616, 0.2191, 0.186], ["O", 0.7777, 0.8065, 0.6972], ["Hf", 0.4287, 0.9841, 0.8126], ["O", 0.2908, 0.051, 0.925], ["O", 0.7331, 0.8249, 0.1679], ["O", 0.1806, 0.2634, 0.8736], ["O", 0.5018, 0.8678, 0.2414], ["O", 0.5429, 0.7144, 0.6262], ["Al", 0.0039, 0.5521, 0.5051], ["O", 0.4265, 0.7053, 0.0995], ["O", 0.3143, 0.1256, 0.1936], ["Al", 0.9609, 0.327, 0.3164], ["O", 0.0926, 0.9827, 0.8199], ["O", 0.3563, 0.9126, 0.6592], ["Al", 0.14, 0.304, 0.7188], ["O", 0.4486, 0.1537, 0.7374], ["O", 0.9684, 0.8754, 0.0055], ["O", 0.361, 0.8019, 0.4604], ["O", 0.5284, 0.2701, 0.5235], ["O", 0.6667, 0.529, 0.5664], ["Al", 0.7414, 0.5295, 0.256], ["Al", 0.3863, 0.7552, 0.6187], ["O", 0.0121, 0.8628, 0.6144], ["O", 0.8288, 0.4046, 0.8638], ["Hf", 0.5552, 0.8308, 0.0612], ["Al", 0.7636, 0.4167, 0.4938], ["Al", 0.9908, 0.9925, 0.1196], ["O", 0.7665, 0.6495, 0.3656], ["Al", 0.3471, 0.4522, 0.1458], ["Al", 0.8289, 0.0624, 0.4302], ["Hf", 0.3993, 0.7207, 0.2919], ["O", 0.5993, 0.9329, 0.7581], ["O", 0.0344, 0.6838, 0.4135], ["O", 0.2134, 0.7162, 0.2616], ["O", 0.3682, 0.3042, 0.3545], ["Al", 0.7643, 0.8062, 0.3271], ["O", 0.465, 0.223, 0.989], ["O", 0.4528, 0.0359, 0.4073], ["Al", 0.1118, 0.7604, 0.1463], ["Al", 0.3316, 0.9756, 0.5021], ["O", 0.9898, 0.3619, 0.7072], ["O", 0.7028, 0.0268, 0.3199], ["O", 0.446, 0.7912, 0.8817], ["O", 0.4959, 0.9895, 0.0092], ["Al", 0.2716, 0.5089, 0.6414], ["Al", 0.3385, 0.6881, 0.9584], ["O", 0.3089, 0.5302, 0.9971], ["Al", 0.574, 0.949, 0.361], ["Al", 0.4234, 0.1652, 0.3081], ["O", 0.1964, 0.774, 0.9982], ["O", 0.8385, 0.2085, 0.3452], ["O", 0.169, 0.4756, 0.7853], ["O", 0.095, 0.1593, 0.6537], ["Hf", 0.8545, 0.2474, 0.7671], ["O", 0.9797, 0.0585, 0.4967], ["Hf", 0.0433, 0.8648, 0.4218], ["O", 0.4846, 0.39, 0.7386], ["Al", 0.5341, 0.5276, 0.6725], ["Al", 0.0872, 0.8396, 0.8933], ["O", 0.6864, 0.7884, 0.9353], ["O", 0.5328, 0.621, 0.3609], ["O", 0.0536, 0.8903, 0.2257], ["O", 0.8655, 0.0518, 0.7326], ["O", 0.499, 0.4184, 0.1752], ["Al", 0.1792, 0.5767, 0.3512], ["O", 0.6681, 0.2058, 0.7771], ["Al", 0.5734, 0.2967, 0.0933], ["Al", 0.6325, 0.6702, 0.481], ["O", 0.2409, 0.3408, 0.1017], ["Al", 0.5292, 0.2752, 0.8413], ["O", 0.9317, 0.599, 0.6418], ["Al", 0.134, 0.1139, 0.9144], ["O", 0.4183, 0.5132, 0.5491], ["O", 0.5999, 0.3788, 0.9503], ["O", 0.8622, 0.0791, 0.1372], ["O", 0.8703, 0.8986, 0.3929], ["Al", 0.1995, 0.4119, 0.9484], ["O", 0.1849, 0.9744, 0.4402], ["O", 0.2671, 0.3439, 0.6305], ["Al", 0.3828, 0.1014, 0.0477], ["O", 0.3154, 0.6497, 0.7139], ["O", 0.7089, 0.0597, 0.5561], ["O", 0.7734, 0.2932, 0.5928], ["O", 0.9865, 0.6617, 0.1293], ["Hf", 0.7013, 0.5173, 0.9362], ["O", 0.6066, 0.6003, 0.8066], ["O", 0.1077, 0.0929, 0.0786], ["Al", 0.6229, 0.7646, 0.7774], ["O", 0.87, 0.4487, 0.216], ["O", 0.713, 0.5938, 0.1065], ["Al", 0.0119, 0.0193, 0.6712], ["O", 0.8516, 0.6235, 0.9016], ["O", 0.2958, 0.1337, 0.5343], ["O", 0.0923, 0.4736, 0.2741], ["Al", 0.9283, 0.7508, 0.691], ["O", 0.9533, 0.1888, 0.9145], ["Hf", 0.4847, 0.4298, 0.3892], ["Al", 0.6447, 0.202, 0.6098], ["O", 0.6733, 0.4177, 0.3557], ["O", 0.0525, 0.4736, 0.9882]]}, "run_times": ["r²SCAN and HSE06 on the channel in our DFT code, 2 runs (3 to 12 atoms): 22 to 28 s each on 16 vCPUs (AMD EPYC, Intel Xeon).", "melt and quench of the film with PET-MAD, 16 runs (142 atoms): 1,001 to 2,588 s each on 4 vCPUs (AMD EPYC, Intel Xeon).", "relaxation of the sheet on the film with PET-MAD and D3, 16 runs (178 atoms): 310 to 1,304 s each on 4 vCPUs (AMD EPYC, Intel Xeon).", "r²SCAN+rVV10 relaxation of the stack in our DFT code, 16 runs (178 atoms): 63 to 173 s each on 16 vCPUs (AMD EPYC, Intel Xeon).", "melt, quench and vibrations of the glass with PET-MAD, on its energy's gradient, 6 runs (117 atoms): 4,605 to 6,360 s each on 4 vCPUs (AMD EPYC).", "r²SCAN relaxation of the glass in our DFT code, 6 runs (117 atoms): 74 to 332 s each on 16 vCPUs (AMD EPYC).", "levels of the glass in our DFT code, once with HSE06 and twice with dielectric-dependent PBE0, 6 runs (117 atoms): 200 to 386 s each on 16 vCPUs (AMD EPYC)."]}